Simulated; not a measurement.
{"formula": "MoS2", "space_group": "P6_3/mmc", "property": "point defect", "of": {"defect": "Cu on Mo's site"}, "method": {"name": "HSE06 supercell at one k-point, with the atoms relaxed from where r²SCAN+rVV10 left them after a search in PBEsol, and corrected for its size, with r²SCAN+rVV10's changes of energy in a larger supercell of 114 atoms", "program": "VASP 6.6.1, with our DFT code for the band gap and the permittivities, and pydefect 0.10.1 for the correction", "known_error": "Twelve levels of V to Ni in five semiconductors, none an oxide or halide, lay 0.2 eV too near the valence band on average and up to 0.75; those tests had no larger supercell and no relaxation in the hybrid. This method failed a later check on 3d metals on a host atom's site, though it would have passed without the cases in Ge. It missed 10 of 29 measured levels, and we allowed at most a fifth. With each missed one put at a band edge, it was off by 22% of the gap on average, and a guess of mid-gap by 22%. That leaves out 16 more, which it hadn't settled or hadn't been run for. Of the 14 in hosts other than Ge it missed 1, and was off by 9%, against that guess's 22%."}, "notes": ["Charges from +1 to −4 were calculated, in a supercell of 54 atoms whose images lie 9.5 Å apart. There, at one mean-value k-point, away from Γ, VASP relaxed 33 defect structures with PBEsol, and then, with r²SCAN+rVV10, the best at each charge that the defect held. A relaxation stops, often at its first step in the second functional, once it is predicted to gain under 4 meV more in the first or 8 meV in the second, and that gain is counted. One that runs out of steps may have up to 50 meV left. The size correction (after Kumagai and Oba) uses a static permittivity of 5.8 to 14.8 by axis.", "Where Cu has a partly filled d or f shell, its levels are less sure, since its starting structures and spins come from semilocal functionals, and a hybrid too can misplace such a shell.", "Each charge's spin was chosen at a k-point that splits degenerate levels, and in PBEsol unless another came close there, so a higher one may be the true one. Only the nearest neighbours are listed, so longer bonds may be left out."], "caution": "Some of these results are doubtful; see the notes after them.", "structure": {"cell": {"a": 3.173, "c": 12.435}, "sites": [["Mo", "2c", "1/3", "2/3", 0.25], ["S", "4f", "1/3", "2/3", 0.6249]], "relaxed_in": "r²SCAN+rVV10", "starting_structure": "a measured one from the Crystallography Open Database"}, "values": {"host_band_gap_eV": 1.45, "stable_charges": [0, -1, -2], "transition_levels": [{"charges": "0/-1", "above_valence_band_eV": 0.44, "below_conduction_band_eV": 1.01}, {"charges": "-1/-2", "above_valence_band_eV": 1.11, "below_conduction_band_eV": 0.34}], "capture_of_a_carrier": {"charge_before": -2, "captures": "hole", "zero_phonon_line_eV": 1.11, "relaxation_energy_eV": 0.04, "mean_phonon_energy_meV": null, "huang_rhys_factor": null, "classical_barrier_to_nonradiative_capture_eV": null, "emission_peak_if_radiative_eV": 1.07, "emission_width_at_300_K_eV": 0.11}}, "ground_state": {"method": "r²SCAN+rVV10", "program": "our DFT code", "energy_above_hull_meV_per_atom": 0, "magnetic_order": "none"}, "notes_on_the_results": {"notes": ["VASP then relaxed the perfect cell and six of the defect's structures in HSE06, on the same lattice but without dispersion forces. The perfect cell's atoms moved by up to 0.02 Å, which gained 0.19 eV, and the defect's structures were given the same moves beforehand. The valence-band top is the perfect cell's highest level, moved by r²SCAN's step from its k-point to the true top. The gap of 1.45 eV is HSE06's by our DFT code on r²SCAN's structure, less the 0.02 eV by which relaxing narrowed it at the cell's k-point.", "With r²SCAN+rVV10, VASP also relaxed the states that are stable or nearly so in a larger supercell, of 114 atoms whose images lie 13.8 Å apart, and corrected them likewise. That changed their energies by +0.19 eV at +1, +0.08 eV at 0, +0.07 eV at −1, +0.03 eV at −2, +0.05 eV at −3 and +0.60 eV at −4. HSE06 wasn't run in that cell, and its energies at those charges are given the same changes.", "As the Fermi level rises through the gap, the defect's charge goes from 0 to −1, then −2. (0/−1) lies 0.44 eV above the valence-band top and 1.01 eV below the conduction-band bottom. (−1/−2) lies 1.11 eV above the valence-band top and 0.34 eV below the conduction-band bottom. No positive state was found to be stable in the gap (though the crossing (+1/0) lies only 0.20 eV inside the valence band).", "Counting from the valence-band top, the study from r²SCAN+rVV10's energies, in HSE06's gap of 1.47 eV on r²SCAN's structure, has (0/−1) at 0.55 eV; (−1/−2) at 1.04 eV.", "At a charge of −2, with three unpaired electrons and 61% of the atoms' spin on three Mo and one Cu, it has 5 S at 2.29 to 2.73 Å, where Mo had 6 S at 2.39 Å (of which 1 S is now 2.80 Å away), and lies 0.4 Å off the site. At a charge of −1, with four unpaired electrons and 74% of the atoms' spin on one Cu and six Mo, it has 6 S at 2.30 to 2.52 Å, where Mo had 6 S at 2.39 Å. At a charge of 0, with one unpaired electron and 66% of the atoms' spin on four Mo and one Cu, it has 5 S at 2.27 to 2.45 Å, where Mo had 6 S at 2.39 Å (of which 1 S is now 3.04 Å away), and lies 0.5 Å off the site.", "The defect's own relaxation in HSE06 gained 0.02 eV at +1, 0.05 eV at 0, 0.01 eV at −1, 0.02 eV at −2, 0.02 eV at −3 and 0.08 eV at −4.", "At a charge of −2 the defect can capture a hole from the valence-band top, which frees 1.11 eV. The atoms then move, by 3.3 amu^½ Å in mass-weighted distance, and give 0.04 eV to phonons, so the emission peaks at 1.07 eV. They relax too little within the cell for the phonons' energy to be told from noise, but by a classical estimate the band is 0.11 eV wide at half its height at 300 K. As it came, that energy is 42 meV, for a Huang–Rhys factor of 1.0, which is only for information. The two states' parabolas cross 6.7 eV up, which is the classical barrier to capture without light. Any error in HSE06's gap passes into these energies. This isn't the light of a transition within Cu's own d or f shells, which wasn't calculated. With so little relaxation the barrier can't be told from noise either. In our one test, HSE06 put the emission of C in GaN 0.6 eV too low.", "In r²SCAN another spin lay about as low at a charge of 0, −1 and −2. The hybrid may not have been run with that spin, so such a charge may be more stable than it seems here.", "The functionals r²SCAN+rVV10 and HSE06 agree that this defect can turn negative (an acceptor level), and that it is stable at a charge of 0, −1 and −2. A level counts here however deep it is, and needn't dope the crystal. Of the levels that can be compared, (0/−1) differs most: r²SCAN+rVV10 and HSE06 put it 37% and 30% of the way up their gaps, and differ by 7% of the gap. These results aren't independent: the hybrid starts from r²SCAN+rVV10's structures and spins and tries no other charge, and r²SCAN+rVV10 takes HSE06's band edges. The defect wasn't calculated in DD-RSH-CAM.", "Across a series of dopants on Mo's site in this crystal, r²SCAN+rVV10, HSE06 and DD-RSH-CAM agree on the trend of the levels that all three give as values. Among 20 dopants, 224 pairs of those levels have the same charges and lie at least 5% of the gap apart in some functional, and all three put 224 of these pairs in the same order. That leaves out any level that one of them doesn't settle, on which they may agree less. On whether a dopant can turn positive, negative, both or neither anywhere in the gap, they agree for 19 of the 20 whose stable charges all three give.", "The remaining notes are on the crystal's structure and ground state.", "At its size, the gap in r²SCAN+rVV10 is typically 20 to 40% too narrow, by our tests, and can be under half the real one."]}, "run_times": {"this_property": ["Our DFT code, r²SCAN single point, 2 runs (6 atoms): 4 s (98 k-points) and 9 s (432 k-points) on 4 vCPUs (Intel Xeon).", "Our DFT code, r²SCAN single point with band energies, 4 runs (6 atoms): from 7 s (98 k-points, bands at 8 k-points) to 11 s (98 k-points, bands at 79 k-points) on 4 vCPUs (Intel Xeon), summing to 34 s.", "Our DFT code, HSE06 single point with band energies (6 atoms, 243 k-points, bands at 4 k-points): 47 s on 16 vCPUs (Intel Xeon).", "Our DFT code, r²SCAN DFPT Γ-point phonons, permittivity and Born charges with their ground state (6 atoms, 243 k-points, further k-points of its own for the field's response): 12 s on 16 vCPUs (Intel Xeon).", "pydefect, finite-size charge corrections, 49 runs: 2 to 4 s each on 4 vCPUs, summing to 1.8 min.", "Its runs, timed or not, include those on the perfect crystal, and the semilocal search for the defect's structures."]}}